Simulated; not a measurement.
{"formula": "SrMg8Ir4", "space_group": "I4/mmm", "property": "Mössbauer parameters", "of": {"nucleus": "193Ir"}, "method": {"name": "r²SCAN", "program": "dft", "known_error": "These runs use the DFT code's usual PAW data, as the ground state did."}, "notes": ["The hyperfine field rests on the calculated magnetic order, leaves out its orbital and dipolar parts, which can be as large, and isn't given as a value. It has hardly been tested at this nucleus, and may be several times off.", "Spin–orbit coupling is left out, which can move the gradients at and beside Ir. In our tests it moved some heavy elements' by next to nothing, and Bi's in Bi₂Se₃ by over half.", "The gradients are those of the magnetic state, whose order, uneven filling of the orbitals or slight distortion can give a site a gradient or an asymmetry that the structure's symmetry forbids."], "caution": "The crystal's structure or ground state is in some doubt; see the notes after the results.", "values": {"sites": {"Ir": {"isomer_shift_mm_per_s": 0.46, "quadrupole_splitting_mm_per_s": -6.39, "Vzz_1e21_V_per_m2": -41.1, "asymmetry": 0.23, "Vzz_axis": "along c (towards a neighbouring Ir)", "contact_hyperfine_field_T": null}}}, "structure": {"cell": {"a": 9.252, "c": 5.665}, "sites": [["Sr", "2a", 0, 0, 0], ["Mg", "8i", 0.3319, 0, 0], ["Mg", "8j", 0.2715, 0.5, 0], ["Ir", "8f", 0.25, 0.25, 0.25]], "relaxed_in": "r²SCAN", "starting_structure": "a calculated one from the Alexandria database"}, "ground_state": {"method": "r²SCAN", "program": "dft", "energy_above_hull_meV_per_atom": 36, "magnetic_order": "antiferromagnetic", "kind_of_order_is_decided_in_this_method": false}, "notes_on_the_results": {"notes": ["The parameters are for atoms at rest. Velocities are for the γ ray of 73 keV. The splitting has the sign of eQVzz, for the ground level's tabulated quadrupole moment Q of +751 mb (Stone, IAEA, INDC(NDS)-0833, 2021).", "At Ir the calculation gives a contact hyperfine field of size 2.0 T.", "By Löwdin's projections in the DFT code, Ir's d orbitals hold 8.59 electrons, and dxy + dx²−y² − (dxz + dyz)/2 − dz² is +0.16, with z along the axis of Vzz. These counts move charge from anions to cations, so they compare only between sites with like neighbours, and to about 0.03 electron. A positive imbalance makes Vzz more positive, but uneven p orbitals, which aren't counted, often outweigh it.", "The isomer shift is against Ir metal, from the density at the nucleus by a straight line that is fitted to the measured shifts of 7 sites. So few sites make the known error itself unsure, and five of them are complex ions, which we calculated in salts of our own choice.", "The remaining notes are on the crystal's structure and ground state.", "The magnetic order is undecided, since the lowest states are too close to rank with confidence. Only some starts reach its moments, and DFT often gives such a metal moments that the real one lacks, so this one's may not be real.", "Spin–orbit coupling takes the ground state's largest spin moment from 0.20 to 0.10 μB."]}, "run_times": {"this_property": ["r²SCAN single point with electric field gradients (13 atoms, 768 k-points, spin-polarised): 3.0 min on 4 vCPUs (Intel Xeon).", "r²SCAN single point with electric field gradients on a coarser k-mesh as a check (13 atoms, 360 k-points, spin-polarised): 3.8 min on 4 vCPUs (Intel Xeon).", "r²SCAN single point (13 atoms, 360 k-points, spin-polarised): 62 s on 16 vCPUs (AMD EPYC).", "Together these used 44 vCPU-minutes."]}}